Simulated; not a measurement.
{"material": "amorphous Y₀.₆Nb₀.₄O₁.₉ on GaAs", "family": "amorphous insulators on silicon, germanium and other cubic channels", "design": {"channel": "GaAs", "host": "Y", "guest": "Nb", "share": 0.4, "nitrogen": 0}, "what": "one periodic stack of amorphous Y₀.₆Nb₀.₄O₁.₉ and GaAs(001), with two interfaces", "formula": "Ga48Nb17Y25As40O92", "method": "A stack is periodic, with two abrupt interfaces on GaAs(001), and has no native oxide, interlayer, hydrogen or fixed charge. Both of the channel's faces end in Ga. The insulator has just enough extra anions to take the electrons of the faces' cut bonds. The insulator was melted and quenched between the faces by the learned potential PET-MAD, with every mass set to 25 u, under restraints that keep the channel whole, its back bonds free of anions, the anions apart and the film unpolarised. Then r²SCAN relaxed it for up to about eight steps at one k-point, with the channel's inner planes held, and lined up the two sides by the potentials at their atoms. The insulator's edges are medians over 6 cells of the glass alone, which PET-MAD quenched and r²SCAN relaxed. They are from PBE0 with 1/ε∞ of exact exchange, in one snapshot of PET-MAD's zero-point and 300 K vibrations. The channel's edges are HSE06's at r²SCAN's lattice, with the valence edge raised as spin–orbit coupling raises r²SCAN's. The code is our DFT code, but for the channel's lattice and spin–orbit shift and the glass's ε∞, which are VASP's.", "check_against_measurements": {"summary": "This method failed its check, against internal photoemission from one group on 12 channels and photoemission from seven groups on silicon. Between channels, a change in the insulator's conduction edge over the channel's valence edge was 0.68 eV off (root mean square), where 0.5 was allowed and predicting no change gives 0.70. A change of insulator was 0.69 eV off for electrons, against 0.64, and 0.87 for holes, against 0.92. Without silica, both were about twice as far off as predicting no change. Against internal photoemission, the conduction edges of insulators other than silica lay 0.5 eV too low on silicon, on average, and 0.5 eV too high on germanium. Barriers for holes were 0.7 eV too high on average, and Al₂O₃'s and HfO₂'s on silicon 0.9 to 2.3 eV too high. Nine of the alloy channels weren't compared, SiGe among them. The channel's gap, which the barrier for electrons subtracts, is unchecked, as are the density, the permittivity and the bonds.", "properties": {}}, "caveats": ["The potential feels no long-range field, and it sets where the ions near the interface end up, and so the interface's dipole. Melting eight pairs again in r²SCAN moved their mean barriers by up to 0.7 eV, and the standard errors leave that out.", "A stack has a gap if r²SCAN gives it over 0.3 eV at its one k-point. The others are averaged in, and the mean is unsound if they are the majority.", "By our own rule, a cell is partly crystallised if its cations' strongest Bragg peak is over half a perfect crystal's. Glassy ones have 0.15 to 0.4 of it, and some lie between.", "The hybrid's gaps of these glasses can miss those of real films by about 2 eV either way. Silica's is 9.9 eV against a measured 8.9 (Afanas'ev and Stesmans, 2000)."], "this_stack": {"electron_barrier_ev": 1.588, "hole_barrier_ev": 2.867, "r2scan_gap_at_one_k_point_ev": 1.657}, "mean_of_all_stacks": {"electron_barrier_ev": 1.422, "hole_barrier_ev": 3.033, "percent_with_a_gap": 100.0}, "partly_crystallised": false, "strongest_bragg_peak_of_the_cations": 0.199, "mean_atom_of_the_channel_faces": {"bonds_to_insulator_anions": 2.0, "bonds_to_insulator_cations": 0.062, "bonds_along_the_face": 0.0, "share_with_under_four_bonds": 0.062}, "largest_force_left_ev_angstrom": 0.115, "quench_ps": 13.8, "structure_from_learned_potential": {"lattice_angstrom": [[11.336, 0.0, 0.0], [0.0, 11.336, 0.0], [0.0, 0.0, 32.447]], "sites_fractional": [["Ga", 0.04, 0.987, 0.4467], ["Ga", 0.2837, 0.3161, 0.4454], ["Ga", 0.025, 0.5355, 0.4265], ["Ga", 0.2714, 0.7601, 0.4299], ["Ga", 0.4644, 0.9782, 0.4497], ["Ga", 0.7881, 0.2545, 0.4306], ["Ga", 0.5356, 0.4857, 0.4524], ["Ga", 0.7383, 0.7361, 0.4387], ["As", 0.135, 0.3821, 0.3929], ["As", 0.3747, 0.139, 0.4035], ["As", 0.1345, 0.8806, 0.3906], ["As", 0.3963, 0.6162, 0.396], ["As", 0.6359, 0.3724, 0.3969], ["As", 0.8934, 0.1037, 0.3957], ["As", 0.6177, 0.8804, 0.4001], ["As", 0.8723, 0.6367, 0.3887], ["Ga", 0.0038, 0.249, 0.3506], ["Ga", 0.2582, 0.0161, 0.3515], ["Ga", 0.0034, 0.7573, 0.3477], ["Ga", 0.2604, 0.51, 0.3499], ["Ga", 0.5004, 0.2471, 0.3529], ["Ga", 0.7472, 0.9962, 0.352], ["Ga", 0.5027, 0.7517, 0.3518], ["Ga", 0.7509, 0.5012, 0.3489], ["As", 0.125, 0.125, 0.3057], ["As", 0.375, 0.375, 0.3057], ["As", 0.125, 0.625, 0.3057], ["As", 0.375, 0.875, 0.3057], ["As", 0.625, 0.125, 0.3057], ["As", 0.875, 0.375, 0.3057], ["As", 0.625, 0.625, 0.3057], ["As", 0.875, 0.875, 0.3057], ["Ga", 0.0, 0.0, 0.262], ["Ga", 0.25, 0.25, 0.262], ["Ga", 0.0, 0.5, 0.262], ["Ga", 0.25, 0.75, 0.262], ["Ga", 0.5, 0.0, 0.262], ["Ga", 0.75, 0.25, 0.262], ["Ga", 0.5, 0.5, 0.262], ["Ga", 0.75, 0.75, 0.262], ["As", 0.125, 0.375, 0.2184], ["As", 0.375, 0.125, 0.2184], ["As", 0.125, 0.875, 0.2184], ["As", 0.375, 0.625, 0.2184], ["As", 0.625, 0.375, 0.2184], ["As", 0.875, 0.125, 0.2184], ["As", 0.625, 0.875, 0.2184], ["As", 0.875, 0.625, 0.2184], ["Ga", 0.0, 0.25, 0.1747], ["Ga", 0.25, 0.0, 0.1747], ["Ga", 0.0, 0.75, 0.1747], ["Ga", 0.25, 0.5, 0.1747], ["Ga", 0.5, 0.25, 0.1747], ["Ga", 0.75, 0.0, 0.1747], ["Ga", 0.5, 0.75, 0.1747], ["Ga", 0.75, 0.5, 0.1747], ["As", 0.125, 0.125, 0.131], ["As", 0.375, 0.375, 0.131], ["As", 0.125, 0.625, 0.131], ["As", 0.375, 0.875, 0.131], ["As", 0.625, 0.125, 0.131], ["As", 0.875, 0.375, 0.131], ["As", 0.625, 0.625, 0.131], ["As", 0.875, 0.875, 0.131], ["Ga", 0.0055, 0.0014, 0.0867], ["Ga", 0.2436, 0.2521, 0.0872], ["Ga", 0.9977, 0.5033, 0.0862], ["Ga", 0.2484, 0.7511, 0.0848], ["Ga", 0.5007, 0.0018, 0.0893], ["Ga", 0.7552, 0.245, 0.0872], ["Ga", 0.4982, 0.5037, 0.0865], ["Ga", 0.7462, 0.7515, 0.0864], ["As", 0.1235, 0.3804, 0.0415], ["As", 0.3683, 0.1182, 0.0474], ["As", 0.129, 0.8842, 0.0405], ["As", 0.3815, 0.6324, 0.0387], ["As", 0.6199, 0.365, 0.0457], ["As", 0.8913, 0.1338, 0.0419], ["As", 0.6268, 0.8881, 0.0441], ["As", 0.8695, 0.6269, 0.0406], ["Ga", 0.9898, 0.2758, 0.9924], ["Ga", 0.2759, 0.9947, 0.9943], ["Ga", 0.9798, 0.7795, 0.001], ["Ga", 0.2718, 0.4842, 0.9991], ["Ga", 0.4752, 0.2531, 0.0053], ["Ga", 0.7772, 0.9948, 0.0027], ["Ga", 0.4798, 0.7972, 0.999], ["Ga", 0.7496, 0.4775, 0.0033], ["O", 0.9892, 0.724, 0.8626], ["O", 0.4516, 0.3669, 0.725], ["O", 0.6917, 0.6764, 0.5559], ["O", 0.2956, 0.3594, 0.8043], ["O", 0.9165, 0.9212, 0.7243], ["O", 0.1526, 0.6554, 0.5335], ["Y", 0.4977, 0.9993, 0.5598], ["O", 0.2093, 0.4902, 0.9468], ["O", 0.4441, 0.1372, 0.8648], ["O", 0.0439, 0.7459, 0.9505], ["Nb", 0.993, 0.7946, 0.7525], ["O", 0.847, 0.6631, 0.6841], ["O", 0.8903, 0.3086, 0.8798], ["O", 0.5082, 0.0117, 0.6292], ["Nb", 0.828, 0.4225, 0.9178], ["Y", 0.0256, 0.2695, 0.5188], ["Y", 0.5359, 0.505, 0.7638], ["O", 0.5432, 0.3901, 0.8276], ["Y", 0.8421, 0.5254, 0.7379], ["O", 0.6894, 0.2269, 0.6621], ["O", 0.6369, 0.9977, 0.8892], ["O", 0.7273, 0.0971, 0.9609], ["Nb", 0.7401, 0.2498, 0.7177], ["O", 0.5844, 0.2084, 0.5584], ["O", 0.8378, 0.3815, 0.6904], ["Nb", 0.5408, 0.368, 0.5541], ["O", 0.4616, 0.8814, 0.8708], ["Nb", 0.1326, 0.8098, 0.8351], ["O", 0.7532, 0.7833, 0.8852], ["O", 0.8386, 0.2626, 0.4834], ["O", 0.8695, 0.8839, 0.9766], ["O", 0.1175, 0.7033, 0.7826], ["Nb", 0.04, 0.5723, 0.589], ["O", 0.0452, 0.7254, 0.6236], ["O", 0.5391, 0.0417, 0.4936], ["O", 0.6309, 0.6676, 0.8056], ["O", 0.484, 0.8039, 0.5718], ["O", 0.9182, 0.5032, 0.615], ["O", 0.5866, 0.7849, 0.9547], ["O", 0.0959, 0.1544, 0.5667], ["O", 0.191, 0.3277, 0.4915], ["Y", 0.2495, 0.2809, 0.9336], ["Y", 0.9637, 0.8788, 0.6558], ["O", 0.6904, 0.0944, 0.728], ["O", 0.3054, 0.9994, 0.5744], ["Y", 0.9329, 0.864, 0.9102], ["O", 0.765, 0.8324, 0.6326], ["O", 0.071, 0.0923, 0.4866], ["Nb", 0.3559, 0.2418, 0.7367], ["O", 0.2917, 0.8083, 0.6517], ["Nb", 0.408, 0.2915, 0.8364], ["O", 0.9365, 0.0554, 0.9022], ["O", 0.6489, 0.4347, 0.5909], ["O", 0.3672, 0.8789, 0.9716], ["O", 0.1038, 0.0291, 0.6442], ["Y", 0.318, 0.9998, 0.6419], ["Y", 0.7728, 0.5604, 0.5097], ["O", 0.0281, 0.4832, 0.7352], ["O", 0.4339, 0.1732, 0.7856], ["O", 0.6632, 0.2862, 0.899], ["O", 0.2055, 0.3112, 0.732], ["Y", 0.2941, 0.0043, 0.887], ["Y", 0.8207, 0.8361, 0.5623], ["Y", 0.4036, 0.7325, 0.8275], ["Nb", 0.0118, 0.178, 0.8788], ["Nb", 0.5459, 0.6628, 0.5813], ["Nb", 0.1909, 0.6861, 0.6609], ["O", 0.1944, 0.5655, 0.6175], ["O", 0.3871, 0.4303, 0.4691], ["Nb", 0.0313, 0.6933, 0.4978], ["O", 0.647, 0.6101, 0.4607], ["O", 0.3444, 0.8716, 0.4624], ["O", 0.704, 0.9772, 0.555], ["O", 0.8617, 0.0511, 0.642], ["O", 0.2491, 0.5929, 0.7021], ["Nb", 0.9932, 0.1206, 0.613], ["O", 0.0544, 0.2604, 0.9406], ["O", 0.2722, 0.89, 0.823], ["O", 0.686, 0.4926, 0.9504], ["O", 0.0475, 0.8592, 0.4903], ["O", 0.504, 0.8604, 0.7811], ["Nb", 0.594, 0.809, 0.8996], ["Y", 0.1146, 0.6173, 0.9108], ["Y", 0.0271, 0.3152, 0.7056], ["O", 0.9773, 0.9449, 0.5784], ["O", 0.728, 0.907, 0.7957], ["O", 0.7311, 0.4925, 0.8737], ["Y", 0.8627, 0.0507, 0.7803], ["O", 0.2294, 0.6828, 0.8593], ["Y", 0.806, 0.3457, 0.6228], ["O", 0.3809, 0.5934, 0.7829], ["O", 0.8948, 0.2061, 0.7384], ["O", 0.6464, 0.6351, 0.7267], ["O", 0.9566, 0.5346, 0.4797], ["Y", 0.2059, 0.5179, 0.7613], ["O", 0.4957, 0.1732, 0.9546], ["O", 0.9322, 0.659, 0.5492], ["O", 0.8585, 0.7101, 0.7698], ["O", 0.13, 0.6576, 0.4491], ["O", 0.0798, 0.7717, 0.7011], ["O", 0.8337, 0.7452, 0.4863], ["Y", 0.6722, 0.0229, 0.6619], ["O", 0.8585, 0.3702, 0.9761], ["Y", 0.1393, 0.982, 0.5411], ["O", 0.454, 0.5555, 0.5525], ["Y", 0.2695, 0.4691, 0.5311], ["O", 0.522, 0.6611, 0.8829], ["Nb", 0.6224, 0.1377, 0.9208], ["O", 0.0137, 0.9022, 0.7979], ["O", 0.8659, 0.2184, 0.5714], ["Y", 0.5514, 0.473, 0.8992], ["O", 0.585, 0.6454, 0.6392], ["O", 0.9959, 0.265, 0.641], ["O", 0.0818, 0.4377, 0.5555], ["O", 0.3531, 0.1303, 0.6962], ["O", 0.1196, 0.9082, 0.8834], ["Nb", 0.6456, 0.7925, 0.7667], ["Y", 0.5636, 0.034, 0.8186], ["O", 0.614, 0.4187, 0.5035], ["Y", 0.8219, 0.6411, 0.8381], ["O", 0.3847, 0.3646, 0.8891], ["Nb", 0.7018, 0.7202, 0.6729], ["O", 0.6566, 0.8531, 0.7066], ["O", 0.2549, 0.0856, 0.9485], ["O", 0.9401, 0.5315, 0.9128], ["O", 0.7154, 0.1475, 0.8131], ["O", 0.3705, 0.359, 0.9831], ["O", 0.6891, 0.3684, 0.7556], ["O", 0.3819, 0.345, 0.5625], ["Y", 0.7478, 0.3322, 0.8265], ["O", 0.976, 0.155, 0.8245], ["Y", 0.7357, 0.1428, 0.5278], ["O", 0.1836, 0.177, 0.8758], ["O", 0.8481, 0.4831, 0.8034]]}, "structure_after_r2scan": {"lattice_angstrom": [[11.336, 0.0, 0.0], [0.0, 11.336, 0.0], [0.0, 0.0, 32.447]], "sites_fractional": [["Ga", 0.0346, 0.976, 0.4453], ["Ga", 0.2784, 0.3051, 0.4435], ["Ga", 0.0242, 0.5283, 0.4245], ["Ga", 0.269, 0.7544, 0.43], ["Ga", 0.4657, 0.9709, 0.4479], ["Ga", 0.7862, 0.2504, 0.4298], ["Ga", 0.5316, 0.4734, 0.4521], ["Ga", 0.7334, 0.7257, 0.4387], ["As", 0.1345, 0.3766, 0.3912], ["As", 0.3746, 0.1333, 0.4027], ["As", 0.1344, 0.8753, 0.39], ["As", 0.3942, 0.6114, 0.3963], ["As", 0.6352, 0.3675, 0.3958], ["As", 0.8912, 0.0989, 0.3952], ["As", 0.617, 0.8733, 0.3997], ["As", 0.8714, 0.6336, 0.3883], ["Ga", 0.0016, 0.2466, 0.3503], ["Ga", 0.2576, 0.0135, 0.3513], ["Ga", 0.0017, 0.755, 0.3475], ["Ga", 0.2589, 0.5083, 0.3496], ["Ga", 0.4989, 0.2444, 0.3523], ["Ga", 0.7446, 0.9933, 0.3517], ["Ga", 0.4998, 0.7478, 0.3516], ["Ga", 0.7495, 0.4992, 0.3487], ["As", 0.125, 0.125, 0.3057], ["As", 0.375, 0.375, 0.3057], ["As", 0.125, 0.625, 0.3057], ["As", 0.375, 0.875, 0.3057], ["As", 0.625, 0.125, 0.3057], ["As", 0.875, 0.375, 0.3057], ["As", 0.625, 0.625, 0.3057], ["As", 0.875, 0.875, 0.3057], ["Ga", 0.0, 0.0, 0.262], ["Ga", 0.25, 0.25, 0.262], ["Ga", 0.0, 0.5, 0.262], ["Ga", 0.25, 0.75, 0.262], ["Ga", 0.5, 0.0, 0.262], ["Ga", 0.75, 0.25, 0.262], ["Ga", 0.5, 0.5, 0.262], ["Ga", 0.75, 0.75, 0.262], ["As", 0.125, 0.375, 0.2184], ["As", 0.375, 0.125, 0.2184], ["As", 0.125, 0.875, 0.2184], ["As", 0.375, 0.625, 0.2184], ["As", 0.625, 0.375, 0.2184], ["As", 0.875, 0.125, 0.2184], ["As", 0.625, 0.875, 0.2184], ["As", 0.875, 0.625, 0.2184], ["Ga", 0.0, 0.25, 0.1747], ["Ga", 0.25, 0.0, 0.1747], ["Ga", 0.0, 0.75, 0.1747], ["Ga", 0.25, 0.5, 0.1747], ["Ga", 0.5, 0.25, 0.1747], ["Ga", 0.75, 0.0, 0.1747], ["Ga", 0.5, 0.75, 0.1747], ["Ga", 0.75, 0.5, 0.1747], ["As", 0.125, 0.125, 0.131], ["As", 0.375, 0.375, 0.131], ["As", 0.125, 0.625, 0.131], ["As", 0.375, 0.875, 0.131], ["As", 0.625, 0.125, 0.131], ["As", 0.875, 0.375, 0.131], ["As", 0.625, 0.625, 0.131], ["As", 0.875, 0.875, 0.131], ["Ga", 0.0061, 0.9999, 0.0866], ["Ga", 0.2422, 0.2523, 0.0872], ["Ga", 0.9967, 0.5028, 0.0856], ["Ga", 0.248, 0.7493, 0.0844], ["Ga", 0.5005, 0.0017, 0.0887], ["Ga", 0.7536, 0.2451, 0.0873], ["Ga", 0.4971, 0.5025, 0.0862], ["Ga", 0.7463, 0.75, 0.0862], ["As", 0.1198, 0.3754, 0.0406], ["As", 0.3626, 0.1154, 0.0471], ["As", 0.1254, 0.8789, 0.0396], ["As", 0.3768, 0.6257, 0.0377], ["As", 0.6141, 0.3601, 0.0453], ["As", 0.8887, 0.1316, 0.0426], ["As", 0.6245, 0.8843, 0.0435], ["As", 0.8643, 0.6215, 0.0397], ["Ga", 0.981, 0.2713, 0.9915], ["Ga", 0.2722, 0.988, 0.9939], ["Ga", 0.9751, 0.772, 0.0003], ["Ga", 0.2662, 0.4757, 0.9968], ["Ga", 0.4685, 0.2493, 0.0043], ["Ga", 0.7772, 0.9894, 0.0035], ["Ga", 0.4769, 0.7891, 0.9995], ["Ga", 0.7417, 0.4723, 0.0022], ["O", 0.9744, 0.7129, 0.8607], ["O", 0.4366, 0.3491, 0.723], ["O", 0.6866, 0.6494, 0.555], ["O", 0.278, 0.3382, 0.8015], ["O", 0.9025, 0.9017, 0.722], ["O", 0.1461, 0.6414, 0.5334], ["Y", 0.4894, 0.978, 0.558], ["O", 0.1954, 0.4778, 0.9455], ["O", 0.4191, 0.1173, 0.8608], ["O", 0.0318, 0.7328, 0.949], ["Nb", 0.977, 0.7746, 0.7501], ["O", 0.8324, 0.6396, 0.6833], ["O", 0.8753, 0.2929, 0.8804], ["O", 0.4977, 0.9906, 0.6267], ["Nb", 0.8107, 0.4117, 0.916], ["Y", 0.018, 0.2532, 0.5171], ["Y", 0.5208, 0.4851, 0.7626], ["O", 0.5286, 0.3683, 0.8253], ["Y", 0.826, 0.5042, 0.7372], ["O", 0.6742, 0.204, 0.6608], ["O", 0.621, 0.9805, 0.8945], ["O", 0.7298, 0.0971, 0.9632], ["Nb", 0.7268, 0.2309, 0.7159], ["O", 0.5785, 0.192, 0.5576], ["O", 0.8216, 0.3612, 0.6882], ["Nb", 0.5296, 0.35, 0.5522], ["O", 0.4549, 0.8659, 0.8666], ["Nb", 0.1157, 0.7966, 0.8327], ["O", 0.7374, 0.7654, 0.884], ["O", 0.8317, 0.2562, 0.4831], ["O", 0.8648, 0.8767, 0.9767], ["O", 0.1031, 0.6874, 0.781], ["Nb", 0.0279, 0.5503, 0.5875], ["O", 0.0303, 0.7018, 0.6222], ["O", 0.5417, 0.0348, 0.4919], ["O", 0.6148, 0.6471, 0.8045], ["O", 0.4827, 0.7826, 0.5689], ["O", 0.9039, 0.4765, 0.6108], ["O", 0.5768, 0.7671, 0.9542], ["O", 0.0853, 0.1368, 0.5654], ["O", 0.1824, 0.3138, 0.4888], ["Y", 0.236, 0.2676, 0.9321], ["Y", 0.9531, 0.8604, 0.6533], ["O", 0.6852, 0.0729, 0.7269], ["O", 0.2973, 0.9795, 0.5726], ["Y", 0.9175, 0.8502, 0.9092], ["O", 0.7538, 0.8105, 0.6315], ["O", 0.0618, 0.0784, 0.4862], ["Nb", 0.341, 0.2237, 0.734], ["O", 0.2769, 0.7888, 0.6487], ["Nb", 0.392, 0.2724, 0.8335], ["O", 0.9173, 0.0413, 0.9035], ["O", 0.6312, 0.4165, 0.5912], ["O", 0.3639, 0.8713, 0.9726], ["O", 0.0902, 0.0081, 0.6411], ["Y", 0.3063, 0.9809, 0.6395], ["Y", 0.7704, 0.5405, 0.5072], ["O", 0.0123, 0.4651, 0.7335], ["O", 0.4192, 0.1549, 0.7826], ["O", 0.6491, 0.2709, 0.8978], ["O", 0.1903, 0.2929, 0.7288], ["Y", 0.2774, 0.9913, 0.8851], ["Y", 0.8087, 0.8148, 0.5599], ["Y", 0.3873, 0.7134, 0.8266], ["Nb", 0.9937, 0.1609, 0.8786], ["Nb", 0.5395, 0.6394, 0.5796], ["Nb", 0.1773, 0.6665, 0.6592], ["O", 0.1794, 0.542, 0.6175], ["O", 0.3816, 0.4181, 0.4676], ["Nb", 0.0274, 0.6798, 0.4971], ["O", 0.6441, 0.5975, 0.4597], ["O", 0.3457, 0.8658, 0.4619], ["O", 0.6947, 0.9579, 0.5528], ["O", 0.8475, 0.0293, 0.6397], ["O", 0.2369, 0.5756, 0.7007], ["Nb", 0.977, 0.1009, 0.6099], ["O", 0.0428, 0.2463, 0.94], ["O", 0.2577, 0.8747, 0.8218], ["O", 0.6712, 0.4784, 0.9497], ["O", 0.0435, 0.8454, 0.4884], ["O", 0.4861, 0.8378, 0.778], ["Nb", 0.5797, 0.7906, 0.8989], ["Y", 0.0986, 0.6032, 0.9088], ["Y", 0.0121, 0.297, 0.7035], ["O", 0.9651, 0.9244, 0.5758], ["O", 0.7101, 0.8863, 0.7947], ["O", 0.7099, 0.4756, 0.8724], ["Y", 0.8423, 0.0316, 0.7782], ["O", 0.2123, 0.669, 0.8579], ["Y", 0.788, 0.321, 0.6203], ["O", 0.3653, 0.5725, 0.7824], ["O", 0.8815, 0.1902, 0.7378], ["O", 0.6318, 0.6146, 0.7256], ["O", 0.9531, 0.5236, 0.4771], ["Y", 0.1914, 0.4997, 0.7592], ["O", 0.4927, 0.1579, 0.9564], ["O", 0.9251, 0.6387, 0.5471], ["O", 0.8433, 0.6901, 0.7689], ["O", 0.1294, 0.6466, 0.4485], ["O", 0.0653, 0.7509, 0.6992], ["O", 0.8251, 0.734, 0.4871], ["Y", 0.661, 0.0004, 0.6604], ["O", 0.8541, 0.371, 0.9748], ["Y", 0.1295, 0.9654, 0.54], ["O", 0.444, 0.5351, 0.5507], ["Y", 0.2614, 0.4529, 0.5287], ["O", 0.5032, 0.643, 0.8829], ["Nb", 0.6204, 0.1234, 0.9234], ["O", 0.9986, 0.8854, 0.7949], ["O", 0.8534, 0.1941, 0.5694], ["Y", 0.5322, 0.4536, 0.8997], ["O", 0.5711, 0.6274, 0.6379], ["O", 0.9789, 0.2421, 0.6396], ["O", 0.0749, 0.4198, 0.5532], ["O", 0.341, 0.1126, 0.6935], ["O", 0.1013, 0.8977, 0.8807], ["Nb", 0.6294, 0.7711, 0.7654], ["Y", 0.5414, 0.0121, 0.8172], ["O", 0.6079, 0.4024, 0.5023], ["Y", 0.8082, 0.6213, 0.8378], ["O", 0.3677, 0.346, 0.8861], ["Nb", 0.6884, 0.6997, 0.6717], ["O", 0.6439, 0.8327, 0.7056], ["O", 0.2476, 0.0743, 0.9472], ["O", 0.9198, 0.5228, 0.9061], ["O", 0.6939, 0.1255, 0.8129], ["O", 0.3695, 0.3553, 0.9785], ["O", 0.674, 0.3471, 0.7542], ["O", 0.3713, 0.3234, 0.559], ["Y", 0.7314, 0.3101, 0.826], ["O", 0.9516, 0.1363, 0.825], ["Y", 0.7204, 0.1217, 0.523], ["O", 0.1652, 0.1618, 0.875], ["O", 0.8315, 0.4625, 0.8029]]}, "definitions": "The barrier for holes is the channel's valence edge less the insulator's, and that for electrons is the insulator's conduction edge less the channel's. By our own rule, the glass's valence edge passes over one filled level for every 20 anions, which in oxides usually puts it 0.2 to 0.7 eV under the highest, and with nitrogen can put it further. Its conduction edge passes over up to as many empty levels that are spread over fewer than ten atoms.", "run_times": ["r²SCAN and HSE06 on the channel's crystal in our DFT code (8 atoms): 46 s on 16 vCPUs (Intel Xeon).", "melt, quench and vibrations of the glass with PET-MAD, 6 runs (99 atoms): 999 to 1,893 s each on 4 vCPUs (AMD EPYC, Intel Xeon).", "r²SCAN relaxation of the glass in our DFT code, 6 runs (99 atoms): 93 to 601 s each on 16 vCPUs (AMD EPYC, Intel Xeon).", "levels of the glass in our DFT code, once with HSE06 and twice with dielectric-dependent PBE0, 6 runs (99 atoms): 321 to 788 s each on 16 vCPUs (AMD EPYC, Intel Xeon).", "melt and quench of the insulator on the channel with PET-MAD, 10 runs (222 atoms): 497 to 1,052 s each on 16 vCPUs (AMD EPYC, Intel Xeon).", "r²SCAN relaxation of the stack in our DFT code, 10 runs (222 atoms): 207 to 585 s each on 16 vCPUs (AMD EPYC, Intel Xeon)."]}